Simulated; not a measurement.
{"formula": "Y3Ni2", "space_group": "Cmmm", "property": "relaxed structure and formation energy", "method": {"name": "r²SCAN", "program": "dft", "known_error": "On alloys and other crystals with few anions or none in our tests, it missed measured formation enthalpies by 0.05 eV per atom and volumes by 1.5% on average. Its competing phases and elements may have used any of our builds. Put on one zero, their energies agreed within 0.13 meV per atom in nine of ten, but about one magnetic run in fifty ended in another state."}, "notes": ["A learned potential took the relaxation's first steps, and DFT finished it. No distortion of lower symmetry was looked for, except any that an order of spins or orbitals brings, so the crystal may be unstable against one.", "The hull is built from a list of measured and predicted phases of these elements, in the same method. Most of those were relaxed by a learned potential and then loosely by DFT, which in a few left the potential's cell as it was.", "In our tests the cohesive energies of 22 transition metals missed by 0.4 eV per atom on average, and a compound carries its elements' errors in proportion.", "The states at the Fermi level are averaged over about 0.1 eV.", "A label such as Y1 counts that element's sites, in the structure's order.", "The formation energy is relative to hcp Y (ferromagnetic in r²SCAN, unlike the real metal; the moments lower that metal by about 40 meV per Y atom) and ferromagnetic fcc Ni.", "r²SCAN can give a metal moments that are too large, or that the real one lacks, and can choose the wrong order."], "values": {"formation_energy_eV_per_atom": -0.275, "energy_above_hull_meV_per_atom": 32, "cohesive_energy_eV_per_atom": 4.61, "band_gap_eV": 0.0, "states_at_fermi_level_per_eV_per_atom": 0.82, "unenhanced_sommerfeld_coefficient_mJ_per_K2_per_mol_of_atoms": 1.93, "density_g_per_cm3": 5.57, "volume_Å3_per_atom": 22.88, "magnetic_order": "ferromagnetic", "kind_of_order_is_decided_in_this_method": true, "net_moment_μB_per_formula_unit": 0.6, "dimensions_of_bonding": 3, "is_polar": false, "nearest_neighbours_Å": {"Ni–Ni": 2.57, "Y–Ni": 2.82}, "neighbours": {"Y1": "2 Ni at 2.87 Å (180° apart) and 8 Y at 3.59 Å", "Y2": "6 Ni (2 at 2.82 and 4 at 2.91 Å) and 6 Y (2 at 3.48 and 4 at 3.59 Å)", "Ni": "2 Ni at 2.57 Å and 7 Y (2 at 2.82, 1 at 2.87 and 4 at 2.91 Å)"}, "lowest_mixture_of_other_formulas": [{"formula": "YNi", "space_group": "Pnma", "share_of_atoms": 0.6, "formation_energy_eV_per_atom": -0.374, "structure_is_from": "the Materials Project"}, {"formula": "Y3Ni", "space_group": "Pnma", "share_of_atoms": 0.4, "formation_energy_eV_per_atom": -0.206, "structure_is_from": "the Materials Project"}], "energy_above_that_mixture_meV_per_atom": 32}, "measured": ["Measured on Y3Ni2 (P41212): density 5.52 g/cm³ (X-ray density, X-ray diffraction).", "Measured on Y3Ni2 (P41212): volume 23.09 Å³/atom (diffraction)."], "structure": {"cell": {"a": 4.246, "b": 14.359, "c": 3.754}, "sites": [["Y", "2a", 0, 0, 0], ["Y", "4j", 0, 0.3461, 0.5], ["Ni", "4i", 0, 0.1996, 0]], "relaxed_in": "r²SCAN", "before_relaxation": {"source": "a calculated one from the Alexandria database", "space_group": "Cmmm", "cell": {"a": 4.31, "b": 14.338, "c": 3.721}, "sites": [["Y", "2a", 0, 0, 0], ["Y", "4j", 0, 0.3479, 0.5], ["Ni", "4i", 0, 0.1984, 0]]}}, "notes_on_the_results": {"notes": ["Another structure of this formula, a measured one (COD 2106470) in space group P4_12_12, lies 30 meV per atom below the crystal. That structure has a formation energy of −0.305 eV per atom and 22.9 Å³ per atom, and is listed with 80 atoms in its primitive cell. On its own mesh of k-points, that structure's gap is zero in r²SCAN."]}, "run_times": {"relaxation_and_ground_state": ["The learned potential PET-OMat, first guess at the structure, which DFT may not use (5 atoms): 7 s on 4 vCPUs (Intel Xeon).", "r²SCAN single point, 10 runs (5 atoms): from 4 s (270 k-points, light settings) to 20 s (792 k-points, spin-polarised) on 4 vCPUs (AMD EPYC), summing to 92 s.", "r²SCAN relaxation, 2 runs (5 atoms): 12 s (336 k-points, spin-polarised, 6 steps) and 14 s (792 k-points, 7 steps) on 16 vCPUs (AMD EPYC).", "r²SCAN single point with band energies (5 atoms, 792 k-points, bands at 330 k-points, spin-polarised): 17 s on 16 vCPUs (AMD EPYC).", "Together these used 18 vCPU-minutes."]}}